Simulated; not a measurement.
{"formula": "Ba2Au3Bi", "space_group": "Fmmm", "property": "electric field gradients and quadrupole couplings", "method": {"name": "r²SCAN", "program": "dft", "known_error": "These runs use's own PAW data, which differ from the ground state's."}, "notes": ["Spin–orbit coupling is left out, which can move the gradients at and beside Au and Bi. In our tests it moved some heavy elements' by next to nothing, and Bi's in Bi₂Se₃ by over half."], "structure": {"cell": {"a": 8.881, "b": 9.813, "c": 17.035}, "sites": [["Ba", "8f", 0.25, 0.25, 0.25], ["Ba", "8g", 0.2366, 0, 0], ["Au", "8i", 0, 0, 0.1643], ["Au", "16m", 0, 0.2445, 0.0814], ["Bi", "8i", 0, 0, 0.3355]], "relaxed_in": "r²SCAN", "starting_structure": "a calculated one from the Alexandria database"}, "values": {"sites": {"Ba1": {"Vzz_1e21_V_per_m2": 3.58, "asymmetry": 0.35, "isotope": "137Ba", "quadrupole_coupling_size_MHz": 20.4, "highest_NQR_line_MHz": 10.4}, "Ba2": {"Vzz_1e21_V_per_m2": 6.19, "asymmetry": 0.47, "isotope": "137Ba", "quadrupole_coupling_size_MHz": 35.3, "highest_NQR_line_MHz": 18.3}, "Au1": {"Vzz_1e21_V_per_m2": 33.0, "asymmetry": 0.33, "isotope": "197Au", "quadrupole_coupling_size_MHz": 437, "highest_NQR_line_MHz": 222}, "Au2": {"Vzz_1e21_V_per_m2": 37.4, "asymmetry": 0.3, "isotope": "197Au", "quadrupole_coupling_size_MHz": 494, "highest_NQR_line_MHz": 251}, "Bi": {"Vzz_1e21_V_per_m2": -51.1, "asymmetry": 0.03, "Vzz_axis": "along a", "isotope": "209Bi", "quadrupole_coupling_size_MHz": 521, "highest_NQR_line_MHz": 86.8}}}, "ground_state": {"method": "r²SCAN", "program": "dft", "energy_above_hull_meV_per_atom": 45, "magnetic_order": "none"}, "notes_on_the_results": {"notes": ["The gradients are for atoms at rest. Vzz is the tensor's principal value of largest size. A coupling is the size of eQVzz/h, for the isotope's tabulated quadrupole moment Q (Stone, IAEA, INDC(NDS)-0833, 2021, and for Bi arXiv:2503.19488). A site's number counts its element's sites in the structure's order.", "By Löwdin's projections in the DFT code, Bi's p orbital along the axis of Vzz holds 1.40 electrons, and the two across it 1.21 each on average. These counts move charge from anions to cations, so they compare only between sites with like neighbours, and to about 0.03 electron. In our tests an imbalance of under 0.2 electron followed the gradient poorly.", "The gradient at Au1 and Au2 is less sure than the known error says. Those of linear gold(I) were 11 to 38% too small, and those of square-planar gold(III) up to 1.9 mm/s off, most of all where the measured one is near zero.", "At Ba1, Ba2, Au1 and Au2, a coarser mesh of k-points may change the gradient by up to a quarter, or by 0.04 × 10²¹ V/m² where it is small."]}, "run_times": {"this_property": ["r²SCAN single point with electric field gradients (12 atoms, 512 k-points): 2.1 min on 4 vCPUs (Intel Xeon).", "r²SCAN single point with electric field gradients on a coarser k-mesh as a check (12 atoms, 256 k-points): 43 s on 4 vCPUs (Intel Xeon).", "r²SCAN single point (12 atoms, 256 k-points): 20 s on 16 vCPUs (AMD EPYC).", "Together these used 16 vCPU-minutes."]}}